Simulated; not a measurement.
{"formula": "Ca10(PO4)6S", "space_group": "P-3", "property": "effective masses", "method": {"name": "r²SCAN without spin–orbit coupling or phonons, as the bare bands' conductivity masses, averaged over each edge's carriers at 300 K", "program": "The DFT code and BoltzTraP2 26.3.1", "known_error": "We have no test on bands as narrow as its holes', whose masses depend strongly on the functional, and whose real carriers often hop as small polarons, while in our tests the electrons' masses of 12 semiconductors were 8% off HSE06's."}, "notes": ["A carrier's mass is the harmonic mean over directions.", "The distance to the next band is the least at one k-point, among the states within 0.1 eV of the edge.", "Values are capped at 50 mₑ. A heavier mass is only rough, and the interpolation's noise can make it far too light.", "The remaining notes are on the crystal's structure and ground state.", "The gap in r²SCAN is typically 20 to 30% too narrow, by our tests."], "structure": {"cell": {"a": 9.455, "c": 6.817}, "sites": [["Ca", "2d", "1/3", "2/3", 0.0137], ["Ca", "2d", "1/3", "2/3", 0.521], ["Ca", "6g", -0.0105, 0.2467, 0.2453], ["P", "6g", 0.0285, 0.6294, 0.2528], ["O", "6g", 0.069, 0.7632, 0.4076], ["O", "6g", 0.1006, 0.7138, 0.0557], ["O", "6g", 0.1153, 0.5314, 0.301], ["O", "6g", 0.1579, 0.4832, 0.7564], ["S", "1a", 0, 0, 0]], "relaxed_in": "r²SCAN", "starting_structure": "a calculated one from the Materials Project"}, "values": {"electron_mass_mₑ": 0.96, "electron_masses_by_direction_mₑ": {"in the ab plane": 1.4, "along c": 0.6}, "electron_density_of_states_mass_mₑ": 0.96, "effective_density_of_conduction_states_at_300_K_per_cm3": 2.4e+19, "conduction_bottom_at": "Γ", "distance_to_the_next_conduction_band_eV": 1.28, "hole_mass_mₑ": 18, "hole_masses_by_direction_mₑ": {"in the ab plane": 12, "along c": "over 50"}, "hole_density_of_states_mass_mₑ": 17, "effective_density_of_valence_states_at_300_K_per_cm3": 1.7e+21, "valence_top_at": "Γ", "distance_to_the_next_valence_band_eV": 0.0}, "ground_state": {"method": "r²SCAN", "program": "dft", "energy_above_hull_meV_per_atom": 0, "magnetic_order": "none"}, "notes_on_the_results": {"notes": ["Holes, whose edge lies at Γ: 12.1 mₑ in the ab plane and 440 along c, with a harmonic mean of 17.9. Their density-of-states mass, with all bands and valleys, is 16.9 mₑ. Two bands meet at the edge, to within 5 meV."]}, "run_times": {"this_property": ["r²SCAN single point with band energies, 5 runs (41 atoms, 24 k-points): from 16 s (bands at 20 k-points) to 69 s (bands at 142 k-points) on 16 vCPUs (AMD EPYC), summing to 4.2 min.", "r²SCAN single point with band energies (41 atoms, 24 k-points, bands at 1 k-point): 18 s on 4 vCPUs (AMD EPYC).", "BoltzTraP2, band interpolation and Boltzmann transport (41 atoms, 3 bands, 269 irreducible k-points): 3 s on 4 vCPUs (AMD EPYC).", "Together these used 69 vCPU-minutes."]}}